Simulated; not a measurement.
{"formula": "Zr2Pd2Bi", "space_group": "P4/mbm", "property": "electric field gradients and quadrupole couplings", "method": {"name": "r²SCAN", "program": "our DFT code", "known_error": "In our tests on 74 crystals, 83 quadrupole couplings of various elements lay typically 10% from the measured ones, and within 25% four times in five, though small ones can be far off."}, "notes": ["The gradients are for atoms at rest. Vzz is the tensor's principal value of largest size. A coupling is the size of eQVzz/h, for the isotope's tabulated quadrupole moment Q (Stone, IAEA, INDC(NDS)-0833, 2021, and for Bi arXiv:2503.19488). The gradients are calculated with harder PAW data than usual, which can change the gradients at elements other than Bi by about a tenth.", "Spin–orbit coupling is left out, which can move the gradients at and beside Bi. In our tests it moved some heavy elements' by next to nothing, and Bi's in Bi₂Se₃ by over half.", "The gradient at Pd is what is left of large parts that cancel. In our repeats of gradients over 0.3 × 10²¹ V/m² that passed our other checks, our DFT code's and VASP's sizes differed by over a quarter at 3 of 36 sites of Pd and 12 of 55 of Pt."], "caution": "Some of these results are doubtful; see the notes after them.", "values": {"sites": {"Zr": {"Vzz_1e21_V_per_m2": -8.28, "asymmetry": 0.82, "isotope": "91Zr", "quadrupole_coupling_size_MHz": 35.2, "highest_NQR_line_MHz": 9.6}, "Pd": {"Vzz_1e21_V_per_m2": 5.12, "asymmetry": 0.62, "isotope": "105Pd", "quadrupole_coupling_size_MHz": 81.7, "highest_NQR_line_MHz": 23.0}, "Bi": {"Vzz_1e21_V_per_m2": -18.9, "asymmetry": 0.0, "Vzz_axis": "along c", "isotope": "209Bi", "quadrupole_coupling_size_MHz": 193, "highest_NQR_line_MHz": 32.2}}}, "structure": {"cell": {"a": 7.389, "c": 3.699}, "sites": [["Zr", "4g", 0.1652, 0.6652, 0], ["Pd", "4h", 0.3721, 0.8721, 0.5], ["Bi", "2b", 0, 0, 0.5]], "relaxed_in": "r²SCAN", "starting_structure": "a calculated one from the Alexandria database"}, "ground_state": {"method": "r²SCAN", "program": "our DFT code", "energy_above_hull_meV_per_atom": 108, "magnetic_order": "none"}, "notes_on_the_results": {"notes": ["By Löwdin's projections, Bi's p orbital along the axis of Vzz holds 1.24 electrons, and the two across it 1.19 each on average. These counts move charge from anions to cations, so they compare only between sites with like neighbours, and to about 0.03 electron. In our tests an imbalance of under 0.2 electron followed the gradient poorly.", "At Zr and Pd, a coarser mesh of k-points may change the gradient by up to a quarter, or by 0.04 × 10²¹ V/m² where it is small.", "Where the asymmetry is near 1, Vzz's sign and axis say little."]}, "run_times": {"this_property": ["Our DFT code, r²SCAN single point with electric field gradients (10 atoms, 1,920 k-points, 800 eV cutoff): 44 s on 16 vCPUs (AMD EPYC).", "Our DFT code, r²SCAN single point with electric field gradients (10 atoms, 864 k-points, 800 eV cutoff): 77 s on 4 vCPUs (AMD EPYC).", "Our DFT code, r²SCAN single point (10 atoms, 448 k-points): 23 s on 4 vCPUs (AMD EPYC).", "Together these used 18 vCPU-minutes."]}}